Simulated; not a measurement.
{"formula": "Sr2MgGa", "space_group": "P4/mmm", "property": "electric field gradients and quadrupole couplings", "method": {"name": "r²SCAN", "program": "dft", "known_error": "In our tests on 74 crystals, 83 quadrupole couplings of various elements lay typically 10% from the measured ones, and within 25% four times in five, though small ones can be far off."}, "notes": ["The gradients are for atoms at rest. Vzz is the tensor's principal value of largest size. A coupling is the size of eQVzz/h, for the isotope's tabulated quadrupole moment Q (Stone, IAEA, INDC(NDS)-0833, 2021)."], "caution": "Some of these results are doubtful; see the notes after them.", "values": {"sites": {"Sr": {"Vzz_1e21_V_per_m2": -0.17, "asymmetry": 0.0, "isotope": "87Sr", "quadrupole_coupling_size_MHz": 1.24, "highest_NQR_line_MHz": 0.206}, "Mg": {"Vzz_1e21_V_per_m2": 0.21, "asymmetry": 0.0, "isotope": "25Mg", "quadrupole_coupling_size_MHz": 1.01, "highest_NQR_line_MHz": 0.304}, "Ga": {"Vzz_1e21_V_per_m2": -2.78, "asymmetry": 0.0, "Vzz_axis": "along c", "isotope": "69Ga", "quadrupole_coupling_size_MHz": 11.5, "highest_NQR_line_MHz": 5.75}}}, "structure": {"cell": {"a": 3.943, "c": 8.42}, "sites": [["Sr", "2g", 0, 0, 0.2781], ["Mg", "1c", 0.5, 0.5, 0], ["Ga", "1d", 0.5, 0.5, 0.5]], "relaxed_in": "r²SCAN", "starting_structure": "a calculated one from the Alexandria database"}, "ground_state": {"method": "r²SCAN", "program": "dft", "energy_above_hull_meV_per_atom": 70, "magnetic_order": "none"}, "notes_on_the_results": {"notes": ["By Löwdin's projections, Ga's p orbital along the axis of Vzz holds 0.89 electrons, and the two across it 0.70 each on average. These counts move charge from anions to cations, so they compare only between sites with like neighbours, and to about 0.03 electron. In our tests an imbalance of under 0.2 electron followed the gradient poorly.", "At Sr and Mg, a coarser mesh of k-points may change the gradient by up to a quarter, or by 0.04 × 10²¹ V/m² where it is small.", "The remaining notes are on the crystal's structure and ground state.", "Learned potentials relaxed some other structures of this formula and put them higher, and DFT didn't calculate them, so one may still be lower."]}, "run_times": {"this_property": ["r²SCAN single point with electric field gradients (4 atoms, 7,938 k-points): 16 s on 16 vCPUs (AMD EPYC).", "r²SCAN single point with electric field gradients (4 atoms, 3,072 k-points): 25 s on 4 vCPUs (Intel Xeon).", "r²SCAN single point (4 atoms, 1,620 k-points): 20 s on 4 vCPUs (AMD EPYC).", "Together these used 7.3 vCPU-minutes."]}}